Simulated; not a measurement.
{"series": "Fe adatoms on faces of Pd", "what_changes": "the face", "about": "These values are gathered from the members' own records, and the series may have further members that aren't given here. A pair of members is compared in the methods that have both. The methods disagree on it if two put it in opposite orders, each by more than any stated margin, and it's otherwise too close to tell if one is within that margin. Signs are counted likewise. A percentage is null where the mean size is within the margin. Agreement between methods doesn't show that they're right.", "quantities": [{"quantity": "barrier for hopping, in the easiest direction, in eV", "methods_and_checks": ["Plane-wave PAW in the DFT code. Sites and paths were searched on a learned potential that was corrected to each member's first method, and were converged in every semilocal one, while any hybrid's values are single points. A barrier for hopping is the highest saddle on the lowest route that was found from the adatom's lowest site to a copy of it, less that site's energy. On flat faces, mostly of metals, r²SCAN+rVV10's barriers have a median error of 26% against 87 measurements, which misses our mark of 20%."], "members": [{"member": "Pd(100)", "note": "Its own record lists a doubt.", "PBEsol": 1.138, "r²SCAN+rVV10": 1.154, "RPBE": 1.014}, {"member": "Pd(111)", "note": "Its own record lists a doubt.", "PBEsol": 0.165, "r²SCAN+rVV10": 0.141, "RPBE": 0.134}], "agreement": {"margin": 0.02, "all methods": {"on_each_member's_sign": {"agree": 2, "disagree": 0}, "on_each_pair's_order": {"agree": 1, "disagree": 0}}, "r²SCAN+rVV10 against PBEsol": {"on_each_member's_sign": {"agree": 2, "disagree": 0}, "on_each_pair's_order": {"agree": 1, "disagree": 0}, "mean_difference": -0.004, "mean_absolute_difference_as_percent_of_the_mean_size": 3.1, "mean_absolute_difference_in_changes_between_members_as_percent_of_their_mean_size": 4.1}, "RPBE against PBEsol": {"on_each_member's_sign": {"agree": 2, "disagree": 0}, "on_each_pair's_order": {"agree": 1, "disagree": 0}, "mean_difference": -0.0775, "mean_absolute_difference_as_percent_of_the_mean_size": 11.9, "mean_absolute_difference_in_changes_between_members_as_percent_of_their_mean_size": 9.6}}}, {"quantity": "adsorption energy, in eV", "methods_and_checks": ["Plane-wave PAW in the DFT code. Sites and paths were searched on a learned potential that was corrected to each member's first method, and were converged in every semilocal one, while any hybrid's values are single points. An adsorption energy is from the clean slab and the free atom, and is negative where the atom binds. Against 26 measured adsorption energies of metal atoms, nearly all on metals, r²SCAN+rVV10's median error is 26% (0.53 eV; always guessing the measured median gives 15%), and it binds too strongly in 21. That misses our mark of 10%."], "members": [{"member": "Pd(100)", "note": "Its own record lists a doubt.", "PBEsol": -5.267, "r²SCAN+rVV10": -4.876, "RPBE": -4.069}, {"member": "Pd(111)", "note": "Its own record lists a doubt.", "PBEsol": -4.646, "r²SCAN+rVV10": -4.224, "RPBE": -3.506}], "agreement": {"margin": 0.02, "all methods": {"on_each_member's_sign": {"agree": 2, "disagree": 0}, "on_each_pair's_order": {"agree": 1, "disagree": 0}}, "r²SCAN+rVV10 against PBEsol": {"on_each_member's_sign": {"agree": 2, "disagree": 0}, "on_each_pair's_order": {"agree": 1, "disagree": 0}, "mean_difference": 0.406, "mean_absolute_difference_as_percent_of_the_mean_size": 8.2, "mean_absolute_difference_in_changes_between_members_as_percent_of_their_mean_size": 5.0}, "RPBE against PBEsol": {"on_each_member's_sign": {"agree": 2, "disagree": 0}, "on_each_pair's_order": {"agree": 1, "disagree": 0}, "mean_difference": 1.17, "mean_absolute_difference_as_percent_of_the_mean_size": 23.6, "mean_absolute_difference_in_changes_between_members_as_percent_of_their_mean_size": 9.3}}}]}